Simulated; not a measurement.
{"material": "amorphous B₀.₈Mg₀.₂O₁.₄ on InAs", "family": "amorphous insulators on silicon, germanium and other cubic channels", "design": {"channel": "InAs", "host": "B", "guest": "Mg", "share": 0.2, "nitrogen": 0}, "what": "one periodic stack of amorphous B₀.₈Mg₀.₂O₁.₄ and InAs(001), with two interfaces", "formula": "In48Mg16As40B64O124", "method": "A stack is periodic, with two abrupt interfaces on InAs(001), and has no native oxide, interlayer, hydrogen or fixed charge. Both of the channel's faces end in In. The insulator has just enough extra anions to take the electrons of the faces' cut bonds. The insulator was melted and quenched between the faces by the learned potential PET-MAD, with every mass set to 25 u, under restraints that keep the channel whole, its back bonds free of anions, the anions apart and the film unpolarised. Then r²SCAN relaxed it for up to about eight steps at one k-point, with the channel's inner planes held, and lined up the two sides by the potentials at their atoms. The insulator's edges are medians over 6 cells of the glass alone, which PET-MAD quenched and r²SCAN relaxed. They are from PBE0 with 1/ε∞ of exact exchange, in one snapshot of PET-MAD's zero-point and 300 K vibrations. The channel's edges are HSE06's at r²SCAN's lattice, with the valence edge raised as spin–orbit coupling raises r²SCAN's. The code is our DFT code, but for the channel's lattice and spin–orbit shift and the glass's ε∞, which are VASP's.", "check_against_measurements": {"summary": "This method failed its check, against internal photoemission from one group on 12 channels and photoemission from seven groups on silicon. Between channels, a change in the insulator's conduction edge over the channel's valence edge was 0.68 eV off (root mean square), where 0.5 was allowed and predicting no change gives 0.70. A change of insulator was 0.69 eV off for electrons, against 0.64, and 0.87 for holes, against 0.92. Without silica, both were about twice as far off as predicting no change. Against internal photoemission, the conduction edges of insulators other than silica lay 0.5 eV too low on silicon, on average, and 0.5 eV too high on germanium. Barriers for holes were 0.7 eV too high on average, and Al₂O₃'s and HfO₂'s on silicon 0.9 to 2.3 eV too high. Nine of the alloy channels weren't compared, SiGe among them. The channel's gap, which the barrier for electrons subtracts, is unchecked, as are the density, the permittivity and the bonds.", "properties": {}}, "caveats": ["The potential feels no long-range field, and it sets where the ions near the interface end up, and so the interface's dipole. Melting eight pairs again in r²SCAN moved their mean barriers by up to 0.7 eV, and the standard errors leave that out.", "A stack has a gap if r²SCAN gives it over 0.3 eV at its one k-point. The others are averaged in, and the mean is unsound if they are the majority.", "By our own rule, a cell is partly crystallised if its cations' strongest Bragg peak is over half a perfect crystal's. Glassy ones have 0.15 to 0.4 of it, and some lie between.", "The hybrid's gaps of these glasses can miss those of real films by about 2 eV either way. Silica's is 9.9 eV against a measured 8.9 (Afanas'ev and Stesmans, 2000)."], "this_stack": {"electron_barrier_ev": 5.369, "hole_barrier_ev": 3.34, "r2scan_gap_at_one_k_point_ev": 0.849}, "mean_of_all_stacks": {"electron_barrier_ev": 4.958, "hole_barrier_ev": 3.749, "percent_with_a_gap": 100.0}, "partly_crystallised": false, "strongest_bragg_peak_of_the_cations": 0.118, "mean_atom_of_the_channel_faces": {"bonds_to_insulator_anions": 2.688, "bonds_to_insulator_cations": 0.125, "bonds_along_the_face": 0.125, "share_with_under_four_bonds": 0.0}, "largest_force_left_ev_angstrom": 0.149, "quench_ps": 13.8, "structure_from_learned_potential": {"lattice_angstrom": [[12.219, 0.0, 0.0], [0.0, 12.219, 0.0], [0.0, 0.0, 36.867]], "sites_fractional": [["In", 0.9557, 0.9859, 0.4165], ["In", 0.2319, 0.279, 0.4182], ["In", 0.0213, 0.5247, 0.4039], ["In", 0.2526, 0.7517, 0.4293], ["In", 0.5244, 0.0337, 0.4064], ["In", 0.749, 0.2622, 0.4136], ["In", 0.4924, 0.4933, 0.4083], ["In", 0.7601, 0.8036, 0.4162], ["As", 0.133, 0.3839, 0.3666], ["As", 0.3622, 0.1375, 0.3753], ["As", 0.1232, 0.8749, 0.3812], ["As", 0.3696, 0.6388, 0.376], ["As", 0.6192, 0.3713, 0.3684], ["As", 0.8765, 0.1345, 0.3705], ["As", 0.6231, 0.882, 0.3685], ["As", 0.8662, 0.642, 0.3751], ["In", 0.0023, 0.2505, 0.3296], ["In", 0.2463, 0.9966, 0.3347], ["In", 0.0044, 0.7555, 0.3333], ["In", 0.2624, 0.5125, 0.3297], ["In", 0.4921, 0.2448, 0.3301], ["In", 0.7565, 0.0068, 0.3299], ["In", 0.4979, 0.7486, 0.3309], ["In", 0.7524, 0.5037, 0.3323], ["As", 0.125, 0.125, 0.29], ["As", 0.375, 0.375, 0.29], ["As", 0.125, 0.625, 0.29], ["As", 0.375, 0.875, 0.29], ["As", 0.625, 0.125, 0.29], ["As", 0.875, 0.375, 0.29], ["As", 0.625, 0.625, 0.29], ["As", 0.875, 0.875, 0.29], ["In", 0.0, 0.0, 0.2486], ["In", 0.25, 0.25, 0.2486], ["In", 0.0, 0.5, 0.2486], ["In", 0.25, 0.75, 0.2486], ["In", 0.5, 0.0, 0.2486], ["In", 0.75, 0.25, 0.2486], ["In", 0.5, 0.5, 0.2486], ["In", 0.75, 0.75, 0.2486], ["As", 0.125, 0.375, 0.2071], ["As", 0.375, 0.125, 0.2071], ["As", 0.125, 0.875, 0.2071], ["As", 0.375, 0.625, 0.2071], ["As", 0.625, 0.375, 0.2071], ["As", 0.875, 0.125, 0.2071], ["As", 0.625, 0.875, 0.2071], ["As", 0.875, 0.625, 0.2071], ["In", 0.0, 0.25, 0.1657], ["In", 0.25, 0.0, 0.1657], ["In", 0.0, 0.75, 0.1657], ["In", 0.25, 0.5, 0.1657], ["In", 0.5, 0.25, 0.1657], ["In", 0.75, 0.0, 0.1657], ["In", 0.5, 0.75, 0.1657], ["In", 0.75, 0.5, 0.1657], ["As", 0.125, 0.125, 0.1243], ["As", 0.375, 0.375, 0.1243], ["As", 0.125, 0.625, 0.1243], ["As", 0.375, 0.875, 0.1243], ["As", 0.625, 0.125, 0.1243], ["As", 0.875, 0.375, 0.1243], ["As", 0.625, 0.625, 0.1243], ["As", 0.875, 0.875, 0.1243], ["In", 0.997, 0.0002, 0.0834], ["In", 0.2432, 0.2581, 0.0848], ["In", 0.0076, 0.4906, 0.0812], ["In", 0.2513, 0.745, 0.0846], ["In", 0.5069, 0.9963, 0.0865], ["In", 0.7586, 0.2462, 0.0823], ["In", 0.5017, 0.5021, 0.0817], ["In", 0.7546, 0.745, 0.0836], ["As", 0.1359, 0.3717, 0.0359], ["As", 0.3789, 0.1287, 0.0507], ["As", 0.1192, 0.8637, 0.0448], ["As", 0.3792, 0.6356, 0.0417], ["As", 0.6355, 0.3758, 0.0409], ["As", 0.8798, 0.1213, 0.0386], ["As", 0.6316, 0.8787, 0.046], ["As", 0.8833, 0.6216, 0.0409], ["In", 0.0435, 0.2042, 0.0006], ["In", 0.2648, 0.9866, 0.0167], ["In", 0.9973, 0.7507, 0.9986], ["In", 0.2742, 0.507, 0.9978], ["In", 0.5103, 0.2344, 0.0092], ["In", 0.7512, 0.9856, 0.9999], ["In", 0.495, 0.7788, 0.003], ["In", 0.7342, 0.5279, 0.0011], ["O", 0.7795, 0.983, 0.427], ["O", 0.8911, 0.5166, 0.6103], ["O", 0.6135, 0.7889, 0.9611], ["B", 0.0574, 0.5066, 0.5241], ["O", 0.8337, 0.532, 0.4811], ["O", 0.5382, 0.7633, 0.7388], ["O", 0.1413, 0.9838, 0.5092], ["O", 0.1447, 0.4314, 0.5302], ["O", 0.2049, 0.4418, 0.4689], ["B", 0.4618, 0.322, 0.4604], ["O", 0.1445, 0.6046, 0.9812], ["O", 0.1339, 0.5546, 0.9183], ["B", 0.9638, 0.2994, 0.4466], ["O", 0.0254, 0.3005, 0.5884], ["B", 0.0558, 0.4013, 0.774], ["O", 0.3678, 0.1967, 0.9148], ["B", 0.3537, 0.9147, 0.9464], ["O", 0.0099, 0.03, 0.4675], ["O", 0.1358, 0.1145, 0.9198], ["O", 0.3938, 0.3624, 0.4343], ["B", 0.1087, 0.4435, 0.9138], ["O", 0.7948, 0.138, 0.8638], ["O", 0.8959, 0.8344, 0.5862], ["B", 0.1822, 0.7817, 0.8594], ["B", 0.1538, 0.4646, 0.6695], ["O", 0.0008, 0.3377, 0.7512], ["O", 0.8414, 0.2652, 0.7259], ["B", 0.9038, 0.8184, 0.4829], ["Mg", 0.0988, 0.1541, 0.4831], ["O", 0.5368, 0.0975, 0.9263], ["Mg", 0.7479, 0.2052, 0.8173], ["O", 0.2582, 0.7382, 0.5641], ["O", 0.7207, 0.3971, 0.6387], ["O", 0.9896, 0.0316, 0.9546], ["B", 0.9657, 0.3083, 0.9209], ["O", 0.0592, 0.4395, 0.6597], ["B", 0.0146, 0.1105, 0.9266], ["O", 0.671, 0.7593, 0.4613], ["O", 0.8271, 0.7594, 0.5017], ["B", 0.1883, 0.7768, 0.5921], ["O", 0.8977, 0.8903, 0.9854], ["O", 0.5866, 0.6742, 0.6269], ["B", 0.9317, 0.9713, 0.6419], ["B", 0.2112, 0.3966, 0.5037], ["O", 0.0091, 0.5774, 0.8524], ["B", 0.8801, 0.1756, 0.8822], ["B", 0.4775, 0.5591, 0.9209], ["O", 0.2414, 0.7354, 0.8852], ["O", 0.3248, 0.9595, 0.4907], ["B", 0.0397, 0.2585, 0.5578], ["B", 0.7211, 0.0437, 0.452], ["O", 0.3666, 0.7831, 0.7692], ["O", 0.4289, 0.6605, 0.664], ["B", 0.6189, 0.0781, 0.953], ["Mg", 0.2304, 0.2301, 0.8918], ["O", 0.8496, 0.637, 0.8209], ["B", 0.8968, 0.2884, 0.7577], ["Mg", 0.2, 0.698, 0.5147], ["B", 0.7577, 0.2041, 0.7117], ["O", 0.2812, 0.7318, 0.7136], ["Mg", 0.4123, 0.7317, 0.895], ["B", 0.4132, 0.4632, 0.7749], ["O", 0.5164, 0.4102, 0.7807], ["O", 0.5107, 0.4537, 0.9316], ["O", 0.7702, 0.0993, 0.6148], ["B", 0.6241, 0.8333, 0.8446], ["O", 0.049, 0.8731, 0.8045], ["O", 0.5838, 0.1807, 0.5371], ["O", 0.7535, 0.4266, 0.4344], ["B", 0.7234, 0.7298, 0.4928], ["Mg", 0.3341, 0.792, 0.6685], ["O", 0.7047, 0.2472, 0.6817], ["O", 0.5983, 0.1009, 0.9891], ["B", 0.4677, 0.6986, 0.8325], ["O", 0.7828, 0.5336, 0.5422], ["O", 0.4872, 0.9978, 0.4611], ["O", 0.2868, 0.6208, 0.4761], ["O", 0.4335, 0.2274, 0.4796], ["B", 0.7081, 0.0504, 0.7557], ["B", 0.8583, 0.146, 0.6327], ["O", 0.6265, 0.8878, 0.8105], ["O", 0.5519, 0.6313, 0.9085], ["O", 0.7663, 0.7759, 0.7862], ["O", 0.6098, 0.4874, 0.516], ["O", 0.1788, 0.8158, 0.761], ["B", 0.7008, 0.8689, 0.7837], ["O", 0.5088, 0.2729, 0.9515], ["O", 0.9007, 0.2854, 0.8922], ["O", 0.9915, 0.223, 0.9448], ["O", 0.6482, 0.1305, 0.4357], ["Mg", 0.3512, 0.5838, 0.7029], ["O", 0.7169, 0.3129, 0.5648], ["O", 0.8634, 0.271, 0.7911], ["O", 0.2855, 0.3141, 0.5103], ["O", 0.4184, 0.8752, 0.9207], ["O", 0.9482, 0.4176, 0.4452], ["B", 0.7691, 0.7161, 0.817], ["B", 0.5707, 0.36, 0.8052], ["O", 0.2666, 0.7938, 0.6197], ["O", 0.0326, 0.7084, 0.9442], ["O", 0.6263, 0.5753, 0.5734], ["B", 0.2212, 0.9195, 0.4929], ["O", 0.4918, 0.8158, 0.5173], ["O", 0.7393, 0.723, 0.5901], ["O", 0.9804, 0.8702, 0.5044], ["O", 0.8861, 0.8966, 0.9211], ["B", 0.4649, 0.1884, 0.9287], ["O", 0.4094, 0.6605, 0.6002], ["O", 0.863, 0.6492, 0.8858], ["Mg", 0.2692, 0.5731, 0.8776], ["O", 0.7136, 0.0278, 0.9455], ["Mg", 0.7374, 0.4504, 0.5899], ["B", 0.7503, 0.3058, 0.654], ["B", 0.149, 0.8285, 0.7964], ["O", 0.2508, 0.177, 0.4661], ["O", 0.1757, 0.51, 0.8291], ["O", 0.71, 0.0316, 0.4869], ["O", 0.7278, 0.1026, 0.7228], ["O", 0.5104, 0.6853, 0.7973], ["B", 0.9238, 0.9392, 0.9517], ["O", 0.7203, 0.9185, 0.5917], ["B", 0.4692, 0.7407, 0.7693], ["O", 0.3981, 0.5241, 0.7466], ["O", 0.1913, 0.8202, 0.4798], ["O", 0.7129, 0.9358, 0.7544], ["Mg", 0.5139, 0.9632, 0.8878], ["O", 0.4215, 0.8462, 0.5803], ["O", 0.0533, 0.2073, 0.5288], ["B", 0.4611, 0.8349, 0.5485], ["B", 0.4603, 0.3805, 0.9528], ["O", 0.1486, 0.5977, 0.4334], ["O", 0.0678, 0.2616, 0.4446], ["O", 0.9544, 0.0992, 0.8946], ["O", 0.1696, 0.4089, 0.773], ["O", 0.4001, 0.6302, 0.849], ["B", 0.3485, 0.7511, 0.5912], ["B", 0.8594, 0.5108, 0.5168], ["O", 0.2613, 0.1611, 0.8456], ["O", 0.0052, 0.465, 0.8002], ["B", 0.0385, 0.9572, 0.4935], ["B", 0.839, 0.4572, 0.4533], ["B", 0.7652, 0.9871, 0.6169], ["B", 0.6512, 0.2469, 0.5505], ["B", 0.9013, 0.6181, 0.853], ["O", 0.0087, 0.4094, 0.9279], ["O", 0.075, 0.6103, 0.5172], ["O", 0.6582, 0.6747, 0.5168], ["O", 0.6543, 0.901, 0.875], ["O", 0.0751, 0.8194, 0.8664], ["B", 0.1048, 0.6227, 0.9472], ["O", 0.2666, 0.9846, 0.9386], ["Mg", 0.8022, 0.9707, 0.8789], ["B", 0.5703, 0.4782, 0.4824], ["B", 0.0036, 0.8631, 0.8384], ["O", 0.6958, 0.7317, 0.8452], ["B", 0.4064, 0.9236, 0.4669], ["Mg", 0.571, 0.1118, 0.4903], ["O", 0.8237, 0.9373, 0.6444], ["O", 0.3694, 0.5866, 0.9228], ["Mg", 0.9569, 0.7715, 0.9002], ["O", 0.4198, 0.032, 0.8526], ["O", 0.9024, 0.8795, 0.8491], ["O", 0.8755, 0.2372, 0.4518], ["B", 0.1969, 0.0671, 0.9471], ["B", 0.9862, 0.8116, 0.6095], ["O", 0.385, 0.3897, 0.9795], ["O", 0.6277, 0.3131, 0.8281], ["O", 0.5578, 0.3698, 0.4697], ["B", 0.9238, 0.6111, 0.6188], ["O", 0.6862, 0.1037, 0.7859], ["B", 0.229, 0.4536, 0.8003], ["B", 0.6495, 0.6862, 0.9674], ["Mg", 0.9579, 0.3735, 0.6277], ["O", 0.9102, 0.8232, 0.4459], ["O", 0.9546, 0.4606, 0.5273], ["B", 0.0602, 0.5184, 0.8264], ["B", 0.2752, 0.7755, 0.7472], ["O", 0.3388, 0.4423, 0.8026], ["B", 0.2135, 0.5527, 0.4603], ["O", 0.9606, 0.7012, 0.6301], ["O", 0.0831, 0.7863, 0.5883], ["Mg", 0.5184, 0.7189, 0.4747], ["O", 0.5071, 0.7897, 0.8522], ["B", 0.786, 0.8246, 0.5895], ["B", 0.5038, 0.8252, 0.7127], ["B", 0.3412, 0.0961, 0.8484], ["O", 0.2158, 0.7906, 0.8237], ["O", 0.3682, 0.8895, 0.9832], ["O", 0.5959, 0.6269, 0.9952], ["O", 0.2473, 0.4924, 0.6796], ["O", 0.4592, 0.8811, 0.6887], ["O", 0.9477, 0.0842, 0.6423], ["O", 0.4057, 0.8234, 0.4496], ["B", 0.6475, 0.6623, 0.596], ["O", 0.0108, 0.8972, 0.6355], ["O", 0.5318, 0.5609, 0.4604], ["B", 0.669, 0.5715, 0.5351], ["O", 0.1817, 0.3804, 0.8972], ["B", 0.3207, 0.235, 0.4864], ["B", 0.4759, 0.6599, 0.6309], ["O", 0.1835, 0.1035, 0.9824], ["O", 0.7402, 0.6344, 0.9531], ["Mg", 0.7047, 0.6722, 0.8976], ["O", 0.8545, 0.2561, 0.6408]]}, "structure_after_r2scan": {"lattice_angstrom": [[12.219, 0.0, 0.0], [0.0, 12.219, 0.0], [0.0, 0.0, 36.867]], "sites_fractional": [["In", 0.9598, 0.9717, 0.4177], ["In", 0.2312, 0.2699, 0.42], ["In", 0.0208, 0.5121, 0.4042], ["In", 0.2596, 0.7342, 0.4293], ["In", 0.5238, 0.0234, 0.4053], ["In", 0.7514, 0.2514, 0.413], ["In", 0.4931, 0.4834, 0.4082], ["In", 0.7623, 0.7886, 0.419], ["As", 0.1328, 0.3731, 0.3669], ["As", 0.3603, 0.1302, 0.3759], ["As", 0.1257, 0.8656, 0.3818], ["As", 0.3725, 0.6307, 0.3757], ["As", 0.6196, 0.3628, 0.3684], ["As", 0.8807, 0.1244, 0.3715], ["As", 0.6273, 0.8712, 0.3696], ["As", 0.8679, 0.634, 0.3755], ["In", 0.9982, 0.246, 0.3298], ["In", 0.2425, 0.9925, 0.3349], ["In", 0.0027, 0.7525, 0.3338], ["In", 0.2581, 0.5075, 0.3305], ["In", 0.4882, 0.2412, 0.3305], ["In", 0.754, 0.0033, 0.3308], ["In", 0.4971, 0.7471, 0.3311], ["In", 0.7497, 0.4997, 0.3329], ["As", 0.125, 0.125, 0.29], ["As", 0.375, 0.375, 0.29], ["As", 0.125, 0.625, 0.29], ["As", 0.375, 0.875, 0.29], ["As", 0.625, 0.125, 0.29], ["As", 0.875, 0.375, 0.29], ["As", 0.625, 0.625, 0.29], ["As", 0.875, 0.875, 0.29], ["In", 0.0, 0.0, 0.2486], ["In", 0.25, 0.25, 0.2486], ["In", 0.0, 0.5, 0.2486], ["In", 0.25, 0.75, 0.2486], ["In", 0.5, 0.0, 0.2486], ["In", 0.75, 0.25, 0.2486], ["In", 0.5, 0.5, 0.2486], ["In", 0.75, 0.75, 0.2486], ["As", 0.125, 0.375, 0.2071], ["As", 0.375, 0.125, 0.2071], ["As", 0.125, 0.875, 0.2071], ["As", 0.375, 0.625, 0.2071], ["As", 0.625, 0.375, 0.2071], ["As", 0.875, 0.125, 0.2071], ["As", 0.625, 0.875, 0.2071], ["As", 0.875, 0.625, 0.2071], ["In", 0.0, 0.25, 0.1657], ["In", 0.25, 0.0, 0.1657], ["In", 0.0, 0.75, 0.1657], ["In", 0.25, 0.5, 0.1657], ["In", 0.5, 0.25, 0.1657], ["In", 0.75, 0.0, 0.1657], ["In", 0.5, 0.75, 0.1657], ["In", 0.75, 0.5, 0.1657], ["As", 0.125, 0.125, 0.1243], ["As", 0.375, 0.375, 0.1243], ["As", 0.125, 0.625, 0.1243], ["As", 0.375, 0.875, 0.1243], ["As", 0.625, 0.125, 0.1243], ["As", 0.875, 0.375, 0.1243], ["As", 0.625, 0.625, 0.1243], ["As", 0.875, 0.875, 0.1243], ["In", 0.9882, 0.0081, 0.0819], ["In", 0.236, 0.266, 0.083], ["In", 0.0076, 0.4899, 0.0799], ["In", 0.2445, 0.7504, 0.0843], ["In", 0.498, 0.0055, 0.0869], ["In", 0.7618, 0.2436, 0.0806], ["In", 0.4995, 0.5012, 0.0812], ["In", 0.7534, 0.7465, 0.0836], ["As", 0.1353, 0.3827, 0.0325], ["As", 0.3743, 0.1343, 0.0487], ["As", 0.1111, 0.8674, 0.044], ["As", 0.3673, 0.6305, 0.0427], ["As", 0.6329, 0.3765, 0.0384], ["As", 0.8621, 0.1103, 0.0343], ["As", 0.6276, 0.8851, 0.0486], ["As", 0.8756, 0.6216, 0.0399], ["In", 0.0284, 0.2126, 0.0033], ["In", 0.2548, 0.9936, 0.0165], ["In", 0.9895, 0.7522, 0.9984], ["In", 0.2796, 0.5309, 0.9875], ["In", 0.5117, 0.2295, 0.0064], ["In", 0.7168, 0.9469, 0.9877], ["In", 0.4843, 0.7801, 0.0096], ["In", 0.725, 0.5333, 0.9979], ["O", 0.7843, 0.9689, 0.4261], ["O", 0.892, 0.4852, 0.6086], ["O", 0.615, 0.8114, 0.9662], ["B", 0.0537, 0.4846, 0.522], ["O", 0.8244, 0.503, 0.4825], ["O", 0.4913, 0.7405, 0.7427], ["O", 0.1456, 0.9662, 0.5102], ["O", 0.1427, 0.4131, 0.5294], ["O", 0.2074, 0.4259, 0.4685], ["B", 0.4672, 0.3079, 0.4584], ["O", 0.1313, 0.6142, 0.9785], ["O", 0.1087, 0.5528, 0.9172], ["B", 0.9671, 0.2855, 0.4482], ["O", 0.9672, 0.2557, 0.5888], ["B", 0.0167, 0.3843, 0.7744], ["O", 0.3535, 0.2112, 0.9102], ["B", 0.3431, 0.9172, 0.9489], ["O", 0.0119, 0.0115, 0.4693], ["O", 0.1286, 0.1187, 0.9202], ["O", 0.3969, 0.3488, 0.4332], ["B", 0.0817, 0.4423, 0.9122], ["O", 0.7727, 0.1241, 0.8685], ["O", 0.8747, 0.7999, 0.6006], ["B", 0.1447, 0.7725, 0.8589], ["B", 0.1299, 0.4242, 0.6703], ["O", 0.9594, 0.3125, 0.7552], ["O", 0.7867, 0.2524, 0.7372], ["B", 0.908, 0.7964, 0.4853], ["Mg", 0.1026, 0.136, 0.4856], ["O", 0.515, 0.1005, 0.921], ["Mg", 0.7118, 0.1935, 0.8238], ["O", 0.2348, 0.7376, 0.5614], ["O", 0.7567, 0.3512, 0.6379], ["O", 0.9848, 0.0259, 0.9524], ["B", 0.9425, 0.3027, 0.9223], ["O", 0.0391, 0.3864, 0.6612], ["B", 0.0069, 0.1103, 0.9261], ["O", 0.6763, 0.7411, 0.4645], ["O", 0.8331, 0.7347, 0.5042], ["B", 0.167, 0.7679, 0.5909], ["O", 0.8852, 0.8911, 0.9844], ["O", 0.5574, 0.6315, 0.6278], ["B", 0.932, 0.9191, 0.6588], ["B", 0.2141, 0.3823, 0.5037], ["O", 0.9756, 0.5769, 0.8488], ["B", 0.8601, 0.1665, 0.885], ["B", 0.461, 0.5684, 0.9295], ["O", 0.2076, 0.7272, 0.8844], ["O", 0.3295, 0.9402, 0.4915], ["B", 0.0061, 0.2229, 0.5593], ["B", 0.7236, 0.0296, 0.4509], ["O", 0.3147, 0.7435, 0.7701], ["O", 0.3863, 0.6492, 0.6584], ["B", 0.6002, 0.0757, 0.9457], ["Mg", 0.2118, 0.2351, 0.8893], ["O", 0.8123, 0.6277, 0.8184], ["B", 0.854, 0.2744, 0.7666], ["Mg", 0.1829, 0.6871, 0.5129], ["B", 0.7089, 0.1948, 0.7193], ["O", 0.24, 0.7104, 0.7115], ["Mg", 0.3755, 0.7245, 0.8989], ["B", 0.383, 0.4581, 0.7725], ["O", 0.4833, 0.405, 0.7823], ["O", 0.4967, 0.4603, 0.9335], ["O", 0.759, 0.0451, 0.6411], ["B", 0.5813, 0.8097, 0.8448], ["O", 0.0062, 0.8537, 0.8035], ["O", 0.5713, 0.1464, 0.5385], ["O", 0.7716, 0.4217, 0.4271], ["B", 0.7282, 0.7072, 0.4958], ["Mg", 0.2946, 0.7811, 0.6678], ["O", 0.6764, 0.2404, 0.686], ["O", 0.5912, 0.096, 0.9822], ["B", 0.4272, 0.6728, 0.8364], ["O", 0.7781, 0.5041, 0.5437], ["O", 0.4867, 0.9821, 0.4594], ["O", 0.2823, 0.6079, 0.4773], ["O", 0.4392, 0.2163, 0.4789], ["B", 0.6585, 0.04, 0.7614], ["B", 0.8527, 0.0926, 0.6551], ["O", 0.5787, 0.869, 0.8118], ["O", 0.5254, 0.6441, 0.9142], ["O", 0.7203, 0.7642, 0.7848], ["O", 0.6068, 0.4639, 0.5153], ["O", 0.1308, 0.7868, 0.7595], ["B", 0.6517, 0.8552, 0.7844], ["O", 0.4968, 0.2741, 0.9486], ["O", 0.8685, 0.2773, 0.8963], ["O", 0.9792, 0.2209, 0.9456], ["O", 0.6512, 0.1154, 0.4342], ["Mg", 0.3195, 0.5672, 0.6989], ["O", 0.6928, 0.286, 0.5677], ["O", 0.8296, 0.2662, 0.801], ["O", 0.2927, 0.304, 0.5103], ["O", 0.3962, 0.8714, 0.9213], ["O", 0.9568, 0.4043, 0.4472], ["B", 0.727, 0.7011, 0.815], ["B", 0.5336, 0.3527, 0.8071], ["O", 0.2476, 0.7964, 0.6166], ["O", 0.0061, 0.706, 0.9427], ["O", 0.617, 0.5416, 0.5741], ["B", 0.2247, 0.9036, 0.4929], ["O", 0.5062, 0.8131, 0.5202], ["O", 0.721, 0.6856, 0.5968], ["O", 0.9858, 0.8494, 0.5064], ["O", 0.8646, 0.8997, 0.9211], ["B", 0.4484, 0.195, 0.9247], ["O", 0.401, 0.6797, 0.5946], ["O", 0.8305, 0.6498, 0.8831], ["Mg", 0.2197, 0.5625, 0.8714], ["O", 0.6869, 0.0164, 0.9349], ["Mg", 0.7383, 0.4203, 0.5904], ["B", 0.7521, 0.2678, 0.6611], ["B", 0.1036, 0.8043, 0.7951], ["O", 0.2547, 0.1636, 0.4677], ["O", 0.1383, 0.5063, 0.8245], ["O", 0.7106, 0.0155, 0.4856], ["O", 0.6646, 0.0975, 0.7284], ["O", 0.46, 0.6558, 0.8004], ["B", 0.9128, 0.9399, 0.9508], ["O", 0.6999, 0.87, 0.6174], ["B", 0.4193, 0.7088, 0.7716], ["O", 0.3762, 0.5157, 0.743], ["O", 0.1902, 0.8091, 0.4771], ["O", 0.6572, 0.926, 0.756], ["Mg", 0.4865, 0.9569, 0.887], ["O", 0.3879, 0.8624, 0.5735], ["O", 0.0454, 0.1852, 0.5306], ["B", 0.4514, 0.8409, 0.5468], ["B", 0.4467, 0.38, 0.9526], ["O", 0.1538, 0.5813, 0.4319], ["O", 0.0694, 0.2423, 0.4459], ["O", 0.9496, 0.1026, 0.8933], ["O", 0.1308, 0.3903, 0.772], ["O", 0.3667, 0.6043, 0.8563], ["B", 0.3279, 0.7636, 0.5872], ["B", 0.8547, 0.4837, 0.5179], ["O", 0.245, 0.1652, 0.8432], ["O", 0.967, 0.4587, 0.7976], ["B", 0.042, 0.938, 0.495], ["B", 0.8452, 0.4415, 0.4524], ["B", 0.7561, 0.9328, 0.6419], ["B", 0.632, 0.2162, 0.5534], ["B", 0.8666, 0.6159, 0.8505], ["O", 0.9843, 0.4064, 0.9267], ["O", 0.068, 0.5859, 0.511], ["O", 0.6598, 0.6503, 0.5188], ["O", 0.6195, 0.8722, 0.876], ["O", 0.0416, 0.8178, 0.8665], ["B", 0.0825, 0.625, 0.9456], ["O", 0.2648, 0.9983, 0.9427], ["Mg", 0.7634, 0.9597, 0.8816], ["B", 0.5724, 0.4608, 0.4811], ["B", 0.9652, 0.8536, 0.8384], ["O", 0.652, 0.709, 0.8428], ["B", 0.411, 0.9043, 0.4675], ["Mg", 0.5703, 0.0912, 0.4897], ["O", 0.8273, 0.8793, 0.6649], ["O", 0.3547, 0.5981, 0.9389], ["Mg", 0.9245, 0.768, 0.9006], ["O", 0.3954, 0.027, 0.8514], ["O", 0.8646, 0.8701, 0.8496], ["O", 0.8753, 0.2279, 0.4525], ["B", 0.1878, 0.0769, 0.949], ["B", 0.976, 0.7751, 0.618], ["O", 0.3692, 0.3857, 0.9781], ["O", 0.5874, 0.3024, 0.8301], ["O", 0.5665, 0.3551, 0.465], ["B", 0.9277, 0.5732, 0.6214], ["O", 0.6543, 0.0865, 0.7934], ["B", 0.1914, 0.4453, 0.7968], ["B", 0.6449, 0.7037, 0.9687], ["Mg", 0.9238, 0.3309, 0.632], ["O", 0.9122, 0.8046, 0.4484], ["O", 0.9522, 0.4378, 0.5277], ["B", 0.0227, 0.5144, 0.8229], ["B", 0.2279, 0.746, 0.7461], ["O", 0.3014, 0.4418, 0.7982], ["B", 0.2124, 0.538, 0.4607], ["O", 0.9661, 0.6588, 0.6356], ["O", 0.0606, 0.7632, 0.5906], ["Mg", 0.5253, 0.7024, 0.4796], ["O", 0.4655, 0.7682, 0.8533], ["B", 0.7663, 0.7845, 0.6056], ["B", 0.46, 0.8054, 0.7171], ["B", 0.3212, 0.0963, 0.8468], ["O", 0.1716, 0.7678, 0.8225], ["O", 0.3611, 0.8897, 0.985], ["O", 0.59, 0.6413, 0.9946], ["O", 0.2204, 0.4645, 0.6785], ["O", 0.4194, 0.8608, 0.6923], ["O", 0.9451, 0.0318, 0.6613], ["O", 0.4127, 0.8018, 0.4521], ["B", 0.628, 0.6247, 0.5991], ["O", 0.0101, 0.8516, 0.6458], ["O", 0.5336, 0.5465, 0.4606], ["B", 0.665, 0.5442, 0.5365], ["O", 0.1545, 0.3851, 0.8926], ["B", 0.3264, 0.223, 0.4869], ["B", 0.4466, 0.6506, 0.6277], ["O", 0.1688, 0.1123, 0.9838], ["O", 0.7294, 0.6519, 0.9513], ["Mg", 0.6738, 0.6815, 0.8968], ["O", 0.853, 0.2034, 0.6603]]}, "definitions": "The barrier for holes is the channel's valence edge less the insulator's, and that for electrons is the insulator's conduction edge less the channel's. By our own rule, the glass's valence edge passes over one filled level for every 20 anions, which in oxides usually puts it 0.2 to 0.7 eV under the highest, and with nitrogen can put it further. Its conduction edge passes over up to as many empty levels that are spread over fewer than ten atoms.", "run_times": ["r²SCAN and HSE06 on the channel's crystal in our DFT code (8 atoms): 52 s on 16 vCPUs (AMD EPYC).", "melt, quench and vibrations of the glass with PET-MAD, 6 runs (132 atoms): 3,527 to 3,620 s each on 4 vCPUs (AMD EPYC).", "r²SCAN relaxation of the glass in our DFT code, 6 runs (132 atoms): 134 to 739 s each on 16 vCPUs (AMD EPYC, Intel Xeon).", "levels of the glass in our DFT code, once with HSE06 and twice with dielectric-dependent PBE0, 6 runs (132 atoms): 233 to 580 s each on 16 vCPUs (AMD EPYC, Intel Xeon).", "melt and quench of the insulator on the channel with PET-MAD, 10 runs (292 atoms): 1,295 to 1,854 s each on 16 vCPUs (AMD EPYC, Intel Xeon).", "r²SCAN relaxation of the stack in our DFT code, 10 runs (292 atoms): 366 to 967 s each on 16 vCPUs (AMD EPYC, Intel Xeon)."]}